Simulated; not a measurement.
{"step": "CH3OH* + Cl* → CH3O* + HCl*", "face": "Ru(0001)", "about": "Part of a network of reactions for the thermal atomic layer deposition of Ru on itself. The slab was cut from the crystal at rev-vdW-DF2's lattice (a = 2.711, c = 4.276 Å), and is 6.4 Å thick, with its lowest 50% of atoms held. In rev-vdW-DF2's tests of this slab with Cl, CO and an adatom, a finer k-mesh than the energies' moved an energy of adsorption by up to 0.01 eV (0.5%), a wider cell (where the site was the same) by 0.01 eV (0.6%), and more held layers by 0.07 eV (3.3%), where the percentages are of those energies' mean size.", "method": "Plane-wave PAW DFT in our DFT code. rev-vdW-DF2 made the structures and vibrations, from starts that learned potentials proposed, and r²SCAN+rVV10, optB88-vdW and RPBE are single points on those structures. optB88-vdW is close kin to rev-vdW-DF2, so their agreement shows little, and RPBE has no dispersion, so it binds large fragments too weakly. A star marks what is adsorbed. Each fragment is alone in its cell on a clean face, where a film that grows is crowded and rough. Energies are electronic, with no zero-point energy unless they say so. The slab is Ru64, with its lowest 32 atoms held, in a cell of 1.02 nm² by 22.5 Å, with a dipole correction. Its k-mesh is 2×2 shifted for structures and 3×3 shifted for energies, which are extrapolated from a Gaussian smearing of 0.2 eV. Each energy had a search for lower electronic states. rev-vdW-DF2's also tested for a magnet, and the other methods have spin only where it found one. Wavenumbers are with the slab held still, so by the reduced mass the stretch of a bond to one of its atoms is too low, by up to about half where that atom is much the lighter. Reactants and products are each at their lowest found, and apart, from runs that aren't among those timed here. Atoms count as bonded within 1.22 times the sum of their covalent radii plus 0.1 Å, and hollows of different stacking aren't told apart.", "search": "The learned potential PET-MAD began 18 scans and 40 guesses with the bonds half made, and refined the lowest, which it also tried at 24 other places. Another learned potential climbed from 32 copies of the lowest tops. DFT tried 2 of the lowest paths, and a lower one may exist. Moves between sites and conformers are taken to be faster than the step. One calculator jumped between all these structures, which is the likely cause of any warning on its trajectory's energy.", "known_errors": ["Against 15 barriers of small molecules on Ru, Rh, Ir and NiAl, derived from measurements (three are those of functionals that match molecular beams, one of them RPBE), the mean absolute error was 0.41 eV (46% of the mean size) in rev-vdW-DF2, 0.50 (55%) in r²SCAN+rVV10, 0.35 (39%) in optB88-vdW and 0.16 (18%) in RPBE. On average rev-vdW-DF2 put the 7 from the gas 0.56 eV (77%) too low, the 5 splittings on the surface 0.29 eV (31%) too low and the 3 recombinations 0.28 eV (22%) too high. In rev-vdW-DF2, 29 differences between them of over 0.2 eV (0.87 on average) were 58% off, and 86% had the right sign. So rev-vdW-DF2 missed our pass mark (0.2 eV and 25%, with differences under 50% off and 85% right in sign). RPBE met it. Trends between faces are barely tested. No measured case had a halogen, a precursor or a large ligand, or was on Mo or a silicide.", "A random 162 steps were searched again on PET-MAD alone, about three times as hard and from another seed. In rev-vdW-DF2 its top was over 0.1 eV lower (about 14% of a typical barrier) in 24, and that much higher in 11. Only 10 of the lower ones were converged saddles that lead to the products, and those were at most 0.5 eV lower.", "As a test of the program alone, VASP made r²SCAN+rVV10 single points on the same structures for 1099 steps of smaller fragments without spin. Its barriers differed from our DFT code's by a mean 0.004 eV (0.6% of their mean size), and by at most 0.03."], "outcome": "On the lowest proposed path DFT couldn't converge this step's saddle, so the barrier is only an estimate, which may be too high or too low. The top is no stationary point: DFT relaxed it with its reacting coordinates held where PET-MAD's path was highest, and with springs on any other bond within the adsorbate that was about to part. Its distances from the slab were held too, as a first relaxation slid away from that point or was otherwise unsound. ", "reaction_energy_eV": {"rev-vdW-DF2": 1.31, "r²SCAN+rVV10": 1.42, "optB88-vdW": 1.28, "RPBE": 1.33, "range": "0.14 eV, 10% of their mean size (0.14 eV without RPBE)", "signs": "agree"}, "in_rev-vdW-DF2": {"apart": {"CH3OH*": "O to 1 Ru", "Cl*": "Cl to 3 Ru", "CH3O*": "O to 3 Ru", "HCl*": "Cl to 1 Ru"}, "at_the_top": {"bonds_to_the_slab_Å": {"O5–Ru(s)": [2.12, 2.13, 2.3], "Cl7–Ru(s)": [2.51]}, "own_bonds_Å": {"C1–H2": 1.1, "C1–H3": 1.1, "C1–H4": 1.1, "C1–O5": 1.42, "H6–Cl7": 1.3}, "bader_charge_e": -0.46, "bader_charges_e": {"C1": 0.49, "H2": 0.02, "H3": 0.02, "H4": 0.02, "O5": -1.05, "H6": 0.29, "Cl7": -0.26}, "work_function_eV": {"clean": 5.3, "with_it": 4.4}, "d_band_centre_of_the_bonded_atoms_when_clean_eV": -1.46, "largest_move_of_a_slab_atom_Å": 0.05, "wavenumbers_cm-1": "198i 14i 44 69 122 145 155 251 271 286 358 1027 1128 1131 1412 1422 1429 2654 2905 2977 2991", "structure_Å": "C1 0.00 0.00 2.87; H2 -0.02 1.10 2.83; H3 -0.90 -0.36 3.40; H4 0.90 -0.33 3.41; O5 0.01 -0.53 1.55; H6 2.96 -3.49 2.72; Cl7 2.74 -2.22 2.54; Ru(s) -0.01 -2.24 0.01; Ru(s) -1.32 0.11 0.01; Ru(s) 1.34 0.12 0.04; Ru(s) 2.75 -2.24 0.03"}}, "run_times": ["a search for a fragment's poses with the learned potential PET-MAD (70 atoms): 134 s on 16 vCPUs (AMD EPYC).", "a search for a step's saddles with the learned potential PET-MAD (71 atoms): 2,200 s on 16 vCPUs (AMD EPYC).", "rev-vdW-DF2 search for a saddle and its ends in our DFT code, with the learned potential PET-MAD choosing the steps, 3 runs (71 atoms): 678 to 4,438 s each on 16 vCPUs (AMD EPYC).", "rev-vdW-DF2 relaxation of a slab in our DFT code (64 atoms): 29 s on 16 vCPUs (AMD EPYC).", "rev-vdW-DF2 single point on a slab in our DFT code, with a search for lower electronic states, 3 runs (64 to 71 atoms): 16 to 339 s each on 16 vCPUs (AMD EPYC).", "r²SCAN+rVV10 single point on a slab in our DFT code, with a search for lower electronic states, 2 runs (64 to 71 atoms): 129 to 130 s each on 16 vCPUs (AMD EPYC).", "optB88-vdW single point on a slab in our DFT code, with a search for lower electronic states, 2 runs (64 to 71 atoms): 32 to 82 s each on 16 vCPUs (AMD EPYC).", "RPBE single point on a slab in our DFT code, with a search for lower electronic states, 2 runs (64 to 71 atoms): 24 to 71 s each on 16 vCPUs (AMD EPYC).", "searches for saddles and their ends with a learned potential, and not DFT (71 atoms): 30 s on one shared H100.", "rev-vdW-DF2 relaxation of a held top in our DFT code, with the learned potential PET-MAD choosing the steps (71 atoms): 81 s on 16 vCPUs (AMD EPYC).", "rev-vdW-DF2 force constants of an adsorbate by finite differences in our DFT code, 2 runs (71 atoms): 402 to 437 s each on 16 vCPUs (AMD EPYC)."]}